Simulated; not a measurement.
{"formula": "CuNiMnTe3", "space_group": "P2_1/m", "property": "Bader charges", "method": {"name": "r²SCAN+rVV10, with Bader's analysis of the density", "program": "our DFT code", "known_error": "In our tests on over 100 crystals, our DFT code's and VASP's mean charges of an element differed by 0.01 e in the median, and by about 0.3 e at most, in perchlorates, where our DFT code's match a calculation with all the electrons."}, "notes": ["Sites are numbered by element in the order of the structure's list, and are given only where an element's atoms differ by 0.05 e or more.", "A Bader charge is not an oxidation state: in a salt it's usually smaller, and in an alloy it also counts how the atoms share the space.", "Our own script averages the atoms' charges, and gives any maximum of the density on a bond between two like atoms of a non-metal or metalloid to those atoms.", "Electrons between the atoms, as in an electride, count as an atom's unless the density has a maximum there.", "The values leave out spin–orbit coupling.", "The remaining notes are on the crystal's structure and ground state.", "r²SCAN+rVV10 can give a metal moments that are too large, or that the real one lacks, and can choose the wrong order."], "caution": "The crystal's structure or ground state is in some doubt; see the notes after the results.", "values": {"mean_charges_e": {"Cu": 0.06, "Ni": 0.09, "Mn": 0.88, "Te": -0.34}, "charges_of_unlike_sites_e": {"Te1": -0.24, "Te2": -0.38, "Te3": -0.4}, "mean_basin_volumes_Å3": {"Cu": 13.3, "Ni": 13.6, "Mn": 12.2, "Te": 33.0}}, "structure": {"cell": {"a": 7.436, "b": 3.78, "c": 10.135, "beta": 103.91}, "sites": [["Cu", "2e", 0.0424, 0.25, 0.4266], ["Ni", "2e", 0.5803, 0.25, 0.0814], ["Mn", "2e", 0.2231, 0.25, 0.7029], ["Te", "2e", 0.5828, 0.25, 0.8324], ["Te", "2e", 0.7162, 0.25, 0.4902], ["Te", "2e", 0.9309, 0.25, 0.1639]], "relaxed_in": "r²SCAN+rVV10", "starting_structure": "a calculated one from the Open Quantum Materials Database"}, "ground_state": {"method": "r²SCAN+rVV10", "program": "our DFT code", "energy_above_hull_meV_per_atom": 71, "magnetic_order": "ferrimagnetic", "kind_of_order_is_decided_in_this_method": false}, "notes_on_the_results": {"notes": ["The remaining notes are on the crystal's structure and ground state.", "The magnetic order is undecided, since the lowest states are too close to rank with confidence."]}, "run_times": {"this_property": ["Our DFT code, r²SCAN+rVV10 single point with Bader charges (12 atoms, 480 k-points, spin-polarised): 2.8 min on 16 vCPUs (Intel Xeon)."]}}